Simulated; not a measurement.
{"formula": "Rb3Er(PO4)2", "space_group": "P-3m1", "property": "Seebeck coefficient against doping and temperature", "of": {"carriers": "holes"}, "method": {"name": "Boltzmann equation at a constant relaxation time, on r²SCAN's bands with spin–orbit coupling", "program": "VASP 6.6.1 and BoltzTraP2 26.3.1", "known_error": "In our only tests with gaps over 1 eV in r²SCAN, on three oxides and TiCoSb, whose gaps reach 2.2 eV, it fell short of all 14 measured coefficients, typically by a third."}, "notes": ["The bands are VASP's, with its own PAW files, since our DFT code can't give spin–orbit coupling with the PAW files that we made to hold 4f in the core. So their gap without the coupling can differ from the ground state's.", "BoltzTraP2 interpolated the bands from 54 k-points that symmetry leaves distinct, and misses further points near the edges by about 2 meV.", "Each mass is that of one parabolic band with as many holes and the same conductivity or Seebeck coefficient.", "The values without an axis are for grains of all orientations side by side.", "While one sign of carrier conducts, the coefficient depends on how the relaxation time changes with energy, and not on its length. The second set of values has scattering in proportion to the density of states, which in doped crystals missed measurements by more, nearly always falling short, and sometimes had the wrong sign.", "Doping only moves the Fermi level in the static crystal's bands, which is crude at 10²¹ per cm³. Phonon drag and polarons are left out, and whether the crystal can be so doped or so heated isn't calculated.", "The remaining notes are on the crystal's structure and ground state.", "Er is calculated as trivalent, with its 4f electrons held in the core, so their moment and levels are left out. Its PAW file is pslibrary's, regenerated with an added f projector that was set by agreement with VASP.", "The gap in r²SCAN is usually too narrow, but the 4f levels that are left out, above all Pr's and Tb's, can really lie inside a wide gap, and make the real one narrower still."], "caution": "Some of these results are doubtful; see the notes after them.", "structure": {"cell": {"a": 5.669, "c": 8.073}, "sites": [["Rb", "1a", 0, 0, 0], ["Rb", "2d", "1/3", "2/3", 0.2485], ["Er", "1b", 0, 0, 0.5], ["P", "2d", "1/3", "2/3", 0.7241], ["O", "2d", "1/3", "2/3", 0.9116], ["O", "6i", 0.1848, 0.8152, 0.6577]], "relaxed_in": "r²SCAN", "starting_structure": "a calculated one from the Open Quantum Materials Database"}, "values": {"net_doping_per_cm3": [1e+18, 1e+19, 1e+20, 1e+21], "seebeck_coefficient_microvolt_per_K": {"300 K": [794, 596, 398, 201], "600 K": [840, 642, 443, 244], "900 K": [863, 665, 466, 267]}, "seebeck_coefficient_with_scattering_by_density_of_states_microvolt_per_K": {"300 K": [741, 543, 347, 170], "600 K": [829, 631, 433, 238], "900 K": [865, 667, 469, 271]}, "seebeck_coefficient_by_axis_microvolt_per_K": {"a": {"300 K": [795, 597, 399, 202], "600 K": [842, 644, 445, 246], "900 K": [866, 667, 469, 269]}, "c": {"300 K": [792, 594, 396, 200], "600 K": [838, 640, 441, 242], "900 K": [860, 662, 463, 264]}}, "conductivity_over_relaxation_time_1e18_per_ohm_m_s": {"300 K": [0.005, 0.05, 0.5, 4.8], "600 K": [0.0038, 0.038, 0.38, 3.7], "900 K": [0.003, 0.03, 0.3, 2.9]}, "conductivity_over_relaxation_time_by_axis_1e18_per_ohm_m_s": {"a": {"300 K": [0.0039, 0.039, 0.39, 3.8], "600 K": [0.003, 0.03, 0.3, 2.9], "900 K": [0.0024, 0.024, 0.24, 2.3]}, "c": {"300 K": [0.0073, 0.073, 0.73, 7.0], "600 K": [0.0055, 0.055, 0.54, 5.2], "900 K": [0.0043, 0.043, 0.43, 4.1]}}, "fermi_level_below_the_valence_band_top_eV": {"300 K": [-0.17, -0.11, -0.05, 0.01], "600 K": [-0.4, -0.28, -0.17, -0.04], "900 K": [-0.65, -0.47, -0.29, -0.11]}, "conductivity_mass_in_electron_masses": {"300 K": [5.6, 5.6, 5.6, 5.8], "600 K": [7.4, 7.4, 7.4, 7.7], "900 K": [9.3, 9.3, 9.3, 9.6]}, "seebeck_mass_in_electron_masses": {"300 K": [10, 10, 10, 9.7], "600 K": [7.3, 7.3, 7.3, 6.9], "900 K": [5.8, 5.8, 5.8, 5.6]}, "highest_power_factor_over_relaxation_time_1e10_W_per_m_K2_s": {"300 K": 20, "600 K": 22, "900 K": 21}, "doping_at_that_power_factor_per_cm3": {"300 K": 1e+21, "600 K": 1e+21, "900 K": 1e+21}, "seebeck_coefficient_at_that_power_factor_microvolt_per_K": {"300 K": 201, "600 K": 244, "900 K": 267}, "gap_of_these_bands_eV": 5.56}, "ground_state": {"method": "r²SCAN", "program": "our DFT code", "energy_above_hull_meV_per_atom": 0, "magnetic_order_without_4f_moments": "none"}, "notes_on_the_results": {"notes": ["The holes are so heavy that they may hop rather than move in bands, which the calculation assumes.", "The bands have a gap of 5.56 eV, against a gap of 5.57 eV without spin–orbit coupling. The 4f electrons of Er are held in the core. That leaves out their moments, which would scatter the carriers, and their levels, which may lie in the gap and trap them.", "Within 0.3 eV of their top, the valence bands have maxima at A (one valley, shared by 2 bands), at Γ (one valley, shared by 2 bands, 0.23 eV lower) and at K (2 valleys, in one spin–orbit branch, 0.26 eV lower). Valleys with a barrier of under 15 meV between them count as one. Where the coupling parts the spins, a valley that is named for a point may lie beside it.", "The highest power factor is sought among the dopings of 10¹⁷ to 10²¹ per cm³ that give the coefficient the carriers' own sign, and leave the Fermi level within 0.5 eV of the gap. At 300, 600 and 900 K it is still rising at one of those limits."]}, "run_times": {"this_property": ["VASP, r²SCAN single point, 2 runs (14 atoms): 1.7 min (36 k-points, light settings) and 3.6 min (108 k-points) on 4 vCPUs (AMD EPYC).", "VASP, r²SCAN single point with band energies (14 atoms, 48 k-points, bands at 60 k-points): 8.0 min on 4 vCPUs (AMD EPYC).", "VASP, r²SCAN+SOC single point with band energies, 3 runs (14 atoms, 48 k-points): from 6.2 min (bands at 3 k-points) to 17 min (bands at 56 k-points) on 16 vCPUs, summing to 37 min.", "BoltzTraP2, band interpolation and Boltzmann transport (14 atoms, 20 bands, 54 irreducible k-points): 9 s on 4 vCPUs (AMD EPYC).", "BoltzTraP2, band interpolation and search for valleys (14 atoms, 20 bands, 54 irreducible k-points): 4 s on 4 vCPUs (AMD EPYC).", "Together these used 11 vCPU-hours."]}}